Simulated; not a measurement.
{"formula": "Mn2PaTaO8", "space_group": "Imm2", "property": "refractive index and optical absorption", "method": {"name": "r²SCAN+U by independent particles, moved to HSE06's gap, without excitons, local fields, phonons or spin–orbit coupling", "program": "dft", "known_error": "We have no test on magnets, and in our tests on 54 other crystals with direct gaps over 1.2 eV, it missed the refractive index measured below the gap by 3% on average."}, "notes": ["HSE06 can hold up moments and open a false gap in a compound that is really a metal, as many with one d electron or a mixed valence are.", "The onsets share the error of HSE06's gap. In our tests on 44 magnetic insulators of 3d metals, HSE06 missed the measured gap, mostly an edge of absorption, by 0.7 eV on average, and was usually too wide.", "The remaining notes are on the crystal's structure and ground state.", "Few compounds of Pa have been made, so a missing competing phase is likelier than usual.", "In our tests on oxides, the gap in r²SCAN with a U missed measured ones by 0.5 eV on average, and was about as often too wide as too narrow.", "r²SCAN+U can choose the wrong magnetic order, or give one to a crystal that really has none.", "With a U, an order of the d orbitals can distort a crystal far more than it really does."], "caution": "Some of these results are doubtful; see the notes after them.", "structure": {"cell": {"a": 6.594, "b": 6.705, "c": 6.707}, "sites": [["Mn", "2a", 0, 0, 0], ["Mn", "2b", 0, 0.5, 0.254], ["Pa", "2a", 0, 0, 0.5026], ["Ta", "2b", 0, 0.5, 0.7447], ["O", "4c", 0.1961, 0, 0.1918], ["O", "4c", 0.3202, 0, 0.5258], ["O", "4d", 0, 0.2037, 0.8], ["O", "4d", 0, 0.3265, 0.4626]], "relaxed_in": "r²SCAN+U (U = 1.7 eV on Mn)", "starting_structure": "a calculated one from the Alexandria database"}, "values": {"refractive_index_at_long_wavelengths": 2.45, "electronic_permittivity": 6.02, "refractive_index_at_589_nm": 2.9, "refractive_index_at_589_nm_by_polarisation": {"along a": 2.54, "along b": 2.85, "along c": 3.56}, "birefringence_at_long_wavelengths": 0.224, "birefringence_at_589_nm": 1.025, "abbe_number": null, "onset_of_direct_absorption_at_1_per_μm_eV": 1.91, "onset_above_band_gap_eV": 0.14, "onset_of_direct_absorption_at_10_per_μm_eV": 2.02, "direct_absorption_at_589_nm_per_μm": 22, "efficiency_of_an_ideal_solar_cell_0.5_μm_thick_by_direct_absorption_percent": 22.3}, "ground_state": {"method": "r²SCAN+U", "program": "dft", "energy_above_hull_meV_per_atom": 230, "magnetic_order": "ferromagnetic"}, "notes_on_the_results": {"notes": ["Every transition is moved up by 1.36 eV, which makes the least direct gap 1.90 eV, as in HSE06. The band gap in HSE06 is 1.77 eV, and without phonons nothing is absorbed between the two.", "The transition across r²SCAN+U's least direct gap, at Γ, is weak: its Kane energy 2|p|²/m is 0.17 eV, as a mean over polarisations (0.00 along a, 0.00 along b and 0.51 along c). No transition at that point up to 3.0 eV higher has a mean Kane energy of 1 eV.", "The polarisations' onsets lie close together: their spread, from where one reaches 1 per μm to where all do, is 0.06 eV.", "Up to 9 eV, the mean ε₂, smoothed by 0.1 eV, has peaks of 5.7 at 2.4 eV, 2.1 at 3.6 eV and 5.5 at 6.9 eV.", "Light of 589 nm lies above the direct gap, so the index there is the real part of a complex one, which we haven't tested and which can change fast with the wavelength. The mean index doesn't rise from 656 nm to 486, where it is 3.05 and 2.15, so it has no Abbe number.", "Sunlight (AM1.5G) offers 20.5 mA/cm² above the band gap of 1.77 eV, of which a film 500 nm thick on a mirror, with no reflection at its front, absorbs 16.6 by direct transitions. With only the radiative loss of a perfect absorber with that gap, a film's efficiency would be 22.3%. That is as uncertain as the absorption near the edge.", "The shift exceeds the gap that it corrects, so the strength of the absorption near the edge is uncertain. Where that absorption is strong, the index is uncertain too, even at long wavelengths. In a magnet one shift for all transitions is crude, and those within an ion's own shell, which colour many such crystals, are missing. If p, d or f levels of Pa form a band edge, spin–orbit coupling mixes them, which can brighten a weak or forbidden transition, though not one that parity forbids. r²SCAN+U misplaces the f levels of Pa, so the transitions from or to them are unreliable.", "The remaining notes are on the crystal's structure and ground state.", "The crystal's relaxation began in space group I-4m2 with 12 atoms in the primitive cell, and didn't keep that symmetry.", "The gap depends on the magnetic order: on the k-points of the final runs in r²SCAN+U, an order with opposed spins at +1.8 meV per Mn has a gap about 0.4 eV wider than the given order's."]}, "run_times": {"this_property": ["HSE06 single point with band energies (12 atoms, 45 k-points, bands at 10 k-points, spin-polarised): 4.5 min on 16 vCPUs (Intel Xeon).", "r²SCAN+U single point with independent-particle optics, 2 runs (12 atoms, 256 k-points, spin-polarised): 2.0 min (1 k-point for the optics, 43 empty bands) and 19 min (61 empty bands, k·p interpolation between the k-points) on 4 vCPUs (Intel Xeon).", "Together these used 2.6 vCPU-hours."]}}